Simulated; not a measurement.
{"molecule": "GeCl3(OCH2CF3)", "what": "The cross section and rate for the ionisation of trichloro(2,2,2-trifluoroethoxy)germane by electrons, with its polarisability, in the gas", "formula": "C2H2Cl3F3GeO", "ligands": {"OCH2CF3": "2,2,2-trifluoroethoxo"}, "about": "Each species is calculated as one molecule in vacuum, in its lowest form found. Molecules are chosen to fill series, and some have never been made.", "series": ["The ions of MCl3(OCH2CF3), in the gas", "The ions of GeCl3X, in the gas"], "method": {"structure": "The lowest form found of the neutral, a singlet, from starts that the learned potential OrbMol-v2 proposed. It was relaxed in ωB97X-D3(BJ), in PySCF.", "cross_section": "The binary-encounter-Bethe (BEB) model of Kim and Rudd (Phys. Rev. A 50, 3954), a formula with no fitted constant, on the binding and kinetic energies of Hartree–Fock orbitals from PySCF 2.15.1. Those are in def2-TZVP. The level with the largest share (36%) of the orbital that ωB97X-D3(BJ)'s ion lacks is moved to ωB97M-V's vertical ionisation energy, as is any that lies above that, and the others keep Hartree–Fock's energies, which are often too deep. The rates depend strongly on those levels, so they're rougher than the peak. It's the total over all the ions that a collision gives, but leaves out excitation followed by autoionisation. Orbitals of like energies are listed together. Atoms beyond Ne have that basis uncontracted, and SBKJC core potentials, after Huo and Kim (Chem. Phys. Lett. 319, 576). Ionisation from those cores is left out.", "on_G₀W₀'s_levels": "The same sum, on ωB97X-D3(BJ)'s orbitals in that basis, with their binding energies from PySCF's G₀W₀ (density-fitted, by analytic continuation), and with no level moved. Each estimates a band of the photoelectron spectrum, without spin–orbit coupling, though beyond about 20 eV a real band often breaks up into satellites. Levels that DFT puts deeper than 40 eV only keep DFT's energies, and are marked so. A level's make-up is Löwdin's, in the free atoms' orbitals.", "dipole_and_polarisability": "ωB97M-V without its VV10 term, in PySCF, with all electrons in x2c-TZVPPall and diffuse functions. The polarisability is the electronic part alone, from the dipole in small static fields."}, "checks_against_measurements": ["On 13 measured peak cross sections of main-group molecules (etchants, CO2 and halides of Si, Ga, Ge and Sn), BEB on Hartree–Fock's levels is off by a mean of 1.54 Å² (20.6%), and it misses the limits that were set beforehand (20% in values, 50% in their differences, and 85% of those with the right sign). Its mean signed error is -9.8%, and its largest is 3.71 Å². Its differences between related molecules are 38% off, and 10 of the 11 that are clearly not zero have the right sign. On those 13, BEB on G₀W₀'s levels is off by 22.7%, and misses the limits too. On 7 more (alcohols, oxides of nitrogen and C2H2), which are too few to judge, the two are off by 12.5% and 20.6%, or 16.1% and 19.5% with a rough value for SiMe4.", "The rates, and the cross sections away from the peak, aren't checked.", "On 240 measured photoelectron bands up to 20 eV, of 50 small closed-shell molecules with no metal (matched in order), G₀W₀ is off by a mean of 0.24 eV (1.6%) and at most 1.0 eV, which passes the limit of 3% that was set beforehand. On 58 measured first bands of closed shells, many with heavy atoms, G₀W₀ is off by a mean of 0.15 eV (1.3%) and at most 0.5 eV, which passes the limit of 3% that was set beforehand. Radicals' aren't checked.", "On 16 measured polarisabilities (of hydrides, halides, three metallocenes and OsO4), ωB97M-V is off by a mean of 0.31 Å³ (3.6%), which passes the limit of 6% that was set beforehand, as do its trends. It had no case like this one, so this counts as unchecked."], "vertical_ionisation_energy_eV": {"ωB97M-V": 11.54, "PBE0-D3(BJ)": 11.15, "r²SCAN-D4": 10.74, "B2GP-PLYP-D3(BJ)": 11.71}, "Hartree–Fock_orbitals_[binding_eV,kinetic_eV,electrons]": [[13.0, 24.9, 2], [13.1, 29.6, 2], [13.3, 24.4, 2], [13.5, 36.9, 2, "moved to the ionisation energy"], [13.7, 28.3, 4], [14.0, 39.8, 2], [14.5, 38.7, 2], [15.6, 23.7, 2], [15.7, 29.0, 2], [17.2, 61.5, 2], [17.8, 51.3, 2], [18.0, 68.1, 2], [18.0, 87.5, 2], [18.6, 75.9, 4], [19.7, 78.6, 4], [20.6, 41.5, 2], [22.1, 55.4, 2], [22.8, 73.2, 4], [25.4, 68.4, 2], [28.8, 56.9, 2], [30.2, 14.8, 4], [31.3, 13.6, 2], [38.1, 68.1, 2], [44.7, 105.1, 4], [47.3, 91.1, 2], [310.9, 436.2, 4], [560.8, 794.4, 2], [717.0, 1013.3, 6]], "BEB_cross_section_Å²": {"12 eV": 0.0385, "15 eV": 0.966, "20 eV": 4.21, "30 eV": 10.1, "50 eV": 15.9, "70 eV": 17.7, "100 eV": 18.0, "200 eV": 15.1, "500 eV": 9.28, "1000 eV": 5.74}, "its_peak": {"eV": 88, "Å²": 18.1}, "BEB_rate_coefficient_for_Maxwellian_electrons_m³_per_s": {"kT = 2 eV": {"value": 1.4e-16, "with_the_methods'_highest_and_lowest_ionisation_energies": [1.3e-16, 1.6e-16]}, "kT = 3 eV": {"value": 1.7e-15, "with_the_methods'_highest_and_lowest_ionisation_energies": [1.6e-15, 1.8e-15]}, "kT = 5 eV": {"value": 1.5e-14, "with_the_methods'_highest_and_lowest_ionisation_energies": [1.5e-14, 1.5e-14]}, "kT = 10 eV": {"value": 9.7e-14, "with_the_methods'_highest_and_lowest_ionisation_energies": [9.7e-14, 9.9e-14]}}, "on_G₀W₀'s_levels": {"G₀W₀_levels_[binding_eV,kinetic_eV,electrons,make-up]": [[11.9, 53.3, 2, "46% O 2p, 33% Cl 3p"], [12.2, 25.4, 2, "99% Cl 3p"], [12.5, 25.1, 2, "97% Cl 3p"], [12.5, 31.9, 2, "80% Cl 3p"], [12.6, 45.1, 2, "45% O 2p, 37% Cl 3p"], [13.0, 24.8, 4, "95% Cl 3p"], [13.4, 32.3, 2, "63% Cl 3p"], [14.7, 49.2, 2, "38% Cl 3p, 31% F 2p"], [14.8, 32.2, 2, "62% Cl 3p"], [15.5, 67.9, 2, "56% F 2p"], [15.5, 88.6, 2, "89% F 2p"], [15.8, 70.6, 2, "62% F 2p"], [15.8, 83.3, 2, "84% F 2p"], [16.9, 78.7, 4, "82% F 2p"], [17.0, 51.3, 2, "29% F 2p, 22% O 2p"], [17.3, 43.3, 2, "30% C 2p, 26% F 2p"], [18.7, 42.9, 2, "23% F 2p, 22% C 2p"], [19.9, 52.6, 2, "36% F 2p, 23% C 2p"], [20.5, 63.9, 2, "52% F 2p"], [20.6, 74.3, 2, "69% F 2p"], [22.8, 72.1, 2, "47% F 2p"], [25.4, 57.1, 2, "33% C 2s"], [25.6, 14.9, 4, "86% Cl 3s"], [26.8, 13.8, 2, "73% Cl 3s"], [32.4, 67.7, 2, "62% O 2s"], [38.6, 105.4, 4, "82% F 2s"], [41.2, 89.4, 2, "68% F 2s, 21% C 2s"], [284.5, 435.7, 4, "100% C 1s", "DFT's"], [524.3, 793.8, 2, "100% O 1s", "DFT's"], [675.0, 1012.8, 6, "100% F 1s", "DFT's"]], "BEB_cross_section_Å²": {"12 eV": 0.00399, "15 eV": 1.48, "20 eV": 5.51, "30 eV": 12.2, "50 eV": 18.6, "70 eV": 20.4, "100 eV": 20.5, "200 eV": 17.0, "500 eV": 10.4, "1000 eV": 6.4}, "its_peak": {"eV": 85, "Å²": 20.7}, "BEB_rate_coefficient_for_Maxwellian_electrons_m³_per_s": {"kT = 2 eV": 1.9e-16, "kT = 3 eV": 2.3e-15, "kT = 5 eV": 1.9e-14, "kT = 10 eV": 1.2e-13}, "agreement": "Its first level, at 11.93 eV, is 3% above ωB97M-V's vertical ionisation energy. Its peak is 14% above that on Hartree–Fock's levels, and its rate at kT = 3 eV is 36% above theirs."}, "in_ωB97M-V": {"dipole_moment_D": 1.66, "mean_polarisability_Å³": 14.8}, "atoms_in_ωB97X-D3(BJ)_Å": "Ge 0.000 0.000 0.000; Cl 0.073 1.843 -1.035; Cl -1.910 -0.299 0.833; Cl 0.427 -1.587 -1.317; F 0.789 0.805 3.890; C 1.012 1.687 2.909; F -0.187 2.098 2.454; F 1.637 2.752 3.439; C 1.852 1.100 1.786; O 1.245 -0.041 1.233; H 2.812 0.798 2.209; H 2.018 1.891 1.049", "run_times": ["ωB97X-D3(BJ) relaxations of a neutral species, with its vibrations, and its single points in four functionals and with spin–orbit coupling, and its ions at that structure, its Hartree–Fock orbitals and its dipole in small fields, in PySCF (12 atoms): 2,669 s on 8 vCPUs (AMD EPYC).", "ωB97X-D3(BJ) single points of a neutral and its cation, with the neutral's Hartree–Fock orbitals and G0W0 levels, in PySCF (12 atoms): 348 s on 8 vCPUs (AMD EPYC)."]}